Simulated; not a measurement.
{"formula": "Co9S8", "space_group": "Fm-3m", "property": "relaxed structure and formation energy", "method": {"name": "r²SCAN", "program": "dft", "known_error": "On magnetic metals in our tests, it missed measured formation enthalpies by 0.08 eV per atom and volumes by 2% on average. Its competing phases and elements may have used any of our builds. Put on one zero, their energies agreed within 0.13 meV per atom in nine of ten, but about one magnetic run in fifty ended in another state."}, "notes": ["A learned potential took the relaxation's first steps, and DFT finished it. No distortion of lower symmetry was looked for, except any that an order of spins or orbitals brings, so the crystal may be unstable against one.", "The hull is built from a list of measured and predicted phases of these elements, in the same method. Most of those were relaxed by a learned potential and then loosely by DFT, which in a few left the potential's cell as it was.", "In our tests the cohesive energies of 22 transition metals missed by 0.4 eV per atom on average, and a compound carries its elements' errors in proportion.", "The states at the Fermi level are averaged over about 0.1 eV.", "A label such as Co1 counts that element's sites, in the structure's order.", "r²SCAN puts the magnetic metals Cr, Fe and Co too low in energy beside many of their compounds, so this crystal's energy above the hull may be too high."], "caution": "Some of these results are doubtful; see the notes after them.", "values": {"formation_energy_eV_per_atom": -0.43, "energy_above_hull_meV_per_atom": 50, "cohesive_energy_eV_per_atom": 4.32, "band_gap_eV": 0.0, "states_at_fermi_level_per_eV_per_atom": 0.3, "unenhanced_sommerfeld_coefficient_mJ_per_K2_per_mol_of_atoms": 0.7, "density_g_per_cm3": 5.68, "volume_Å3_per_atom": 13.52, "magnetic_order": "antiferromagnetic", "kind_of_order_is_decided_in_this_method": false, "net_moment_μB_per_formula_unit": 0.0, "dimensions_of_bonding": 3, "is_polar": false, "nearest_neighbours_Å": {"Co–S": 2.08}, "neighbours": {"Co1": "6 S at 2.32 Å [CoS₆ octahedron]", "Co2": "4 S (1 at 2.08 and 3 at 2.18 Å) and 3 Co at 2.45 Å [CoS₄ tetrahedron]", "S1": "4 Co at 2.08 Å", "S2": "5 Co (4 at 2.18 and 1 at 2.32 Å)"}, "lowest_mixture_of_other_formulas": [{"formula": "CoS", "space_group": "F-43m", "share_of_atoms": 0.941, "formation_energy_eV_per_atom": -0.51, "structure_is_from": "our own calculations"}, {"formula": "Co", "share_of_atoms": 0.059}], "energy_above_that_mixture_meV_per_atom": 50}, "measured": ["Measured at an unlisted temperature: a = 9.927 Å (Svensk Kemisk Tidskrift 48, 156, 1936; COD 1011206). Cells that old were often given in kX units, and so may be 0.2% too short. The relaxed volume is 6.0% smaller. In the measured cell, the relaxed fractional coordinates put every atom within 0.12 Å of its measured place. One Co atom's 6 nearest S in the measured crystal lie at a mean of 2.48 Å, and in the relaxed one the same atoms lie at a mean of 2.32 Å. Either the calculation or the measurement may be at fault, since published coordinates are often much less sure than the cell.", "Measured: band gap 0 eV (metallic, no gap).", "Measured: cohesive energy 4.23 eV per atom.", "Measured: density 5.34 g/cm³ (pentlandite, X-ray cell).", "Measured: density 5.22 g/cm³ (cobalt pentlandite, natural mineral, some Fe and Ni replacing Co).", "Measured: formation enthalpy -820 kJ/mol.", "Measured: formation enthalpy -820 kJ/mol, or -0.5 eV/atom.", "Measured: volume 14.39 Å³/atom (diffraction)."], "structure": {"cell": {"a": 9.724}, "sites": [["Co", "4a", 0, 0, 0], ["Co", "32f", 0.3738, 0.3738, 0.3738], ["S", "8c", 0.25, 0.25, 0.25], ["S", "24e", 0.2387, 0, 0]], "relaxed_in": "r²SCAN", "before_relaxation": {"source": "a measured one from the Crystallography Open Database", "space_group": "Fm-3m", "cell": {"a": 9.927}, "sites": [["Co", "4a", 0, 0, 0], ["Co", "32f", 0.375, 0.375, 0.375], ["S", "8c", 0.25, 0.25, 0.25], ["S", "24e", 0.25, 0, 0]]}}, "notes_on_the_results": {"notes": ["Its volume ends 6% smaller than in the measured structure from which it began, which is beyond the usual error.", "An atom of Co has a shortest bond of 2.32 Å, against 2.48 in the starting structure. So it may have ended in a lower spin state than the real crystal's, and then the structure, moments and gap aren't the real one's.", "Through its 6 S, Co1 shares corners with 24 Co (Co–S–Co 127°). Through its 4 S, Co2 shares edges with 3 Co, and corners with 9 Co (Co–S–Co 106 to 127°).", "The formation energy is relative to ferromagnetic fcc Co (lower in r²SCAN than its usual form) and orthorhombic S₈.", "Learned potentials relaxed some other structures of this formula and put them higher, and DFT didn't calculate them, so one may still be lower. The nearest is in space group C222, and is estimated to lie about 50 meV per atom higher.", "The relaxed crystal is itself among the listed phases, one from the Materials Project, and the Materials Project or the COD lists a sample in its space group.", "The magnetic order is undecided, since the lowest states are too close to rank with confidence. DFT often gives a metal weak moments that the real one lacks, so this one's may not be real.", "Its electrons could fill whole bands, but these overlap the next by at least 1.25 eV."]}, "run_times": {"relaxation_and_ground_state": ["r²SCAN single point, 8 runs (17 atoms): from 11 s (6×6×6 k-mesh, light settings) to 44 s (6×6×6 k-mesh, spin-polarised, light settings) on 4 vCPUs (Intel Xeon), summing to 3.2 min.", "r²SCAN single point, 21 runs (spin-polarised): from 10 s to 97 s (both of those: 17 atoms, 6×6×6 k-mesh, light settings) on 16 vCPUs, summing to 12 min.", "r²SCAN relaxation, 7 runs (17 atoms): from 7 s (6×6×6 k-mesh, 5 steps) to 56 s (6×6×6 k-mesh, spin-polarised, 7 steps) on 16 vCPUs (AMD EPYC), summing to 4.2 min.", "r²SCAN single point with band energies (17 atoms, 7×7×7 k-mesh, bands at 106 k-points, spin-polarised): 49 s on 16 vCPUs (AMD EPYC).", "Together these used 4.6 vCPU-hours."]}}